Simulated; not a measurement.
{"formula": "Cu3Mn2F12·12H2O", "space_group": "P-1", "property": "magnetic ground state among collinear orders", "method": {"name": "r²SCAN+U (U = 1.7 eV on Mn)", "program": "dft", "known_error": "On oxides and halides with a U in our tests, it told rightly whether a magnet has a net moment or is an antiferromagnet in 158 of 184, missed measured ordered moments by 0.3 μB on average, and gave an order to 10 of 11 that really have none. Its competing phases and elements may have used one too. Put on one zero, their energies agreed within 0.13 meV per atom in nine of ten, but about one magnetic run in fifty ended in another state."}, "notes": ["The moments are spins alone, and a site's is that within a sphere whose radius is about 0.4 of its atom's shortest bond.", "A label such as Cu1 counts that element's sites, in the structure's order."], "caution": "Some of these results are doubtful; see the notes after them.", "values": {"magnetic_order": "ferrimagnetic", "kind_of_order_is_decided_in_this_method": false, "net_moment_μB_per_formula_unit": 5.0, "magnetisation_T": 0.13, "site_moments_μB": {"Cu1": -0.76, "Cu2": -0.75, "Cu3": -0.75, "Mn1": 3.28, "Mn2": 3.29, "O5": -0.03, "F1": 0.04, "F6": 0.04}, "list_of_orders": [{"order": "the ground state's order (spins opposed in all of the Cu1–Mn1 pairs at 3.73 Å, all of the Cu2–Mn1 pairs at 3.76 Å, all of the Cu3–Mn2 pairs at 5.15 Å and all of the Cu1–Mn2 pairs at 5.51 Å)", "energy_meV_per_magnetic_atom": -3.4}, {"order": "spins opposed in all of the Cu1–Mn1 pairs at 3.73 Å, half of the Cu2–Mn1 pairs at 3.76 Å, half of the Cu3–Mn2 pairs at 5.15 Å and all of the Cu1–Mn2 pairs at 5.51 Å", "energy_meV_per_magnetic_atom": -3.1}, {"order": "spins opposed in all of the Cu1–Mn1 pairs at 3.73 Å, half of the Cu2–Mn1 pairs at 3.76 Å, half of the Cu3–Mn2 pairs at 5.15 Å and none of the Cu1–Mn2 pairs at 5.51 Å", "energy_meV_per_magnetic_atom": -3.0}, {"order": "parallel spins", "energy_meV_per_magnetic_atom": 0}]}, "structure": {"cell": {"a": 7.455, "b": 7.535, "c": 8.091, "alpha": 89.66, "beta": 88.44, "gamma": 86.76}, "sites": [["Cu", "1a", 0, 0, 0], ["Cu", "1e", 0.5, 0.5, 0], ["Cu", "1f", 0.5, 0, 0.5], ["Mn", "1d", 0.5, 0, 0], ["Mn", "1g", 0, 0.5, 0.5], ["O", "2i", 0.0341, 0.2321, 0.1033], ["O", "2i", 0.0749, 0.0995, 0.7856], ["O", "2i", 0.2481, 0.966, 0.4496], ["O", "2i", 0.2561, 0.5142, 0.9071], ["O", "2i", 0.425, 0.5964, 0.2144], ["O", "2i", 0.4815, 0.2431, 0.4144], ["H", "2i", 0.0168, 0.2153, 0.7585], ["H", "2i", 0.022, 0.2261, 0.2272], ["H", "2i", 0.1571, 0.2657, 0.0802], ["H", "2i", 0.2067, 0.1098, 0.7755], ["H", "2i", 0.1649, 0.0712, 0.4392], ["H", "2i", 0.1801, 0.8796, 0.5126], ["H", "2i", 0.1677, 0.6118, 0.9316], ["H", "2i", 0.2573, 0.499, 0.7868], ["H", "2i", 0.2957, 0.6013, 0.2433], ["H", "2i", 0.3968, 0.3269, 0.4724], ["H", "2i", 0.4506, 0.2452, 0.2968], ["H", "2i", 0.4687, 0.7168, 0.2278], ["F", "2i", 0.0039, 0.235, 0.4128], ["F", "2i", 0.0873, 0.582, 0.2941], ["F", "2i", 0.2305, 0.4553, 0.5755], ["F", "2i", 0.2834, 0.902, 0.0274], ["F", "2i", 0.4029, 0.2217, 0.1009], ["F", "2i", 0.4218, 0.1033, 0.7707]], "relaxed_in": "r²SCAN+U (U = 1.7 eV on Mn)", "starting_structure": "a measured one from the Crystallography Open Database"}, "ground_state": {"method": "r²SCAN+U", "program": "dft", "energy_above_hull_meV_per_atom": 0}, "notes_on_the_results": {"notes": ["By their coarse meshes of k-points, the list's energies can be several meV off.", "The magnetic order is undecided, since the lowest states are too close to rank with confidence. One of them has opposed spins and no net moment, and the values are for another. Spins are opposed in all of the Cu1–Mn1 pairs at 3.73 Å and in all of the Cu2–Mn1 pairs at 3.77 Å.", "This is the lowest state found from 20 collinear starts. The list's distances and energies, per Cu or Mn atom, are from rougher runs with fewer k-points, on the structure relaxed from parallel spins. With the two compared states relaxed and with the full k-points, this state lies 3.6 meV per Cu or Mn atom below parallel spins. The gap depends on the order: in r²SCAN+U and on the same k-points, another state, with opposed spins and no net moment, has a gap that is 0.10 eV wider. The list leaves out further states, from −2.9 up.", "The electrons with a U may settle in several states, and this is the lowest that a search found in this cell.", "The crystal has moments on Cu, which has no U, and in our tests on such compounds the gap in r²SCAN+U was typically a third of HSE06's."]}}